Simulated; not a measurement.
{"formula": "MnPO4", "space_group": "Pnma", "property": "a calculation that gave no result", "of": {"calculation": "a core-hole calculation", "settings": {"element": "Mn", "functional": "hse06"}}, "method": {"name": "a core-hole calculation in HSE06, for the crystal as relaxed in r²SCAN+U (U = 1.7 eV on Mn)", "program": "dft"}, "notes": ["The remaining notes are on the crystal's structure and ground state.", "In our tests on oxides, the gap in r²SCAN with a U missed measured ones by 0.5 eV on average, and was about as often too wide as too narrow.", "r²SCAN+U can choose the wrong magnetic order, or give one to a crystal that really has none."], "structure": {"cell": {"a": 9.681, "b": 5.941, "c": 4.812}, "sites": [["Mn", "4c", 0.2133, 0.25, 0.0839], ["P", "4c", 0.4023, 0.25, 0.6013], ["O", "4c", 0.0583, 0.25, 0.8505], ["O", "4c", 0.3773, 0.25, 0.2874], ["O", "8d", 0.1673, 0.5476, 0.2478]], "relaxed_in": "r²SCAN+U (U = 1.7 eV on Mn)", "starting_structure": "a calculated one from the Open Quantum Materials Database"}, "ground_state": {"method": "r²SCAN+U", "program": "dft", "energy_above_hull_meV_per_atom": 16, "magnetic_order": "antiferromagnetic"}, "notes_on_the_results": {"notes": ["The DFT code gave no binding energy, since with the hole the supercell's moments or occupations changed by more than it allows for a hole.", "The remaining notes are on the crystal's structure and ground state.", "The crystal lies 16 meV per atom above another structure of this formula, one built by analogy with a form of MnAsO₄, in space group P2_1/c."]}, "run_times": {"this_calculation": ["HSE06 single point (24 atoms, 32 k-points, spin-polarised): 3.8 min on 16 vCPUs (AMD EPYC).", "PBEsol+U DFPT permittivity and Born charges with their ground state (24 atoms, 90 k-points, 192-point k-mesh for the field's response in a reduced basis, spin-polarised): 4.1 min on 16 vCPUs (AMD EPYC).", "pydefect, image-charge correction: 2 s on 4 vCPUs (AMD EPYC).", "HSE06 ΔSCF core-level binding energy from a ground state and a core-hole run, with its final state rejected (96 atoms, 2×2×2 k-mesh, spin-polarised): 2.5 h on 32 vCPUs (Intel Xeon).", "Together these used 82 vCPU-hours."]}}